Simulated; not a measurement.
{"formula": "TiNi6Zn", "space_group": "P4/mmm", "property": "relaxed structure and formation energy", "method": {"name": "r²SCAN", "program": "dft", "known_error": "On magnetic metals in our tests, it missed measured formation enthalpies by 0.08 eV per atom and volumes by 2% on average. Its competing phases and elements may have used one too. Put on one zero, their energies agreed within 0.13 meV per atom in nine of ten, but about one magnetic run in fifty ended in another state."}, "notes": ["A learned potential took the relaxation's first steps, and DFT finished it. No distortion of lower symmetry was looked for, except any that an order of spins or orbitals brings, so the crystal may be unstable against one.", "The hull is built from a list of measured and predicted phases of these elements, in the same method. Most of those were relaxed by a learned potential and then loosely by DFT, which in a few left the potential's cell as it was.", "In our tests the cohesive energies of 22 transition metals missed by 0.4 eV per atom on average, and a compound carries its elements' errors in proportion.", "The states at the Fermi level are averaged over about 0.1 eV.", "A label such as Ni1 counts that element's sites, in the structure's order.", "The formation energy is relative to ω-Ti (lower in r²SCAN than its usual form), ferromagnetic fcc Ni and hcp Zn.", "Our list of phases has no other structure of this formula, so none was compared."], "caution": "Some of these results are doubtful; see the notes after them.", "values": {"formation_energy_eV_per_atom": -0.291, "energy_above_hull_meV_per_atom": 5, "cohesive_energy_eV_per_atom": 4.55, "band_gap_eV": 0.0, "states_at_fermi_level_per_eV_per_atom": 0.69, "unenhanced_sommerfeld_coefficient_mJ_per_K2_per_mol_of_atoms": 1.63, "density_g_per_cm3": 8.63, "volume_Å3_per_atom": 11.19, "magnetic_order": "ferrimagnetic", "kind_of_order_is_decided_in_this_method": true, "net_moment_μB_per_formula_unit": 1.31, "dimensions_of_bonding": 3, "is_polar": false, "nearest_neighbours_Å": {"Ni–Ni": 2.51, "Ni–Zn": 2.51, "Ti–Ni": 2.51}, "neighbours": {"Ti": "12 Ni (8 at 2.51 and 4 at 2.52 Å) [cuboctahedron]", "Ni1": "8 Ni at 2.51 Å, 2 Ti at 2.52 Å and 2 Zn at 2.52 Å [cuboctahedron]", "Ni2": "2 Zn at 2.51 Å, 8 Ni (4 at 2.51 and 4 at 2.52 Å) and 2 Ti at 2.51 Å [cuboctahedron]", "Zn": "12 Ni (8 at 2.51 and 4 at 2.52 Å) [cuboctahedron]"}, "shortest_distances_of_other_pairs_Å": {"Ti–Ti": 3.53, "Zn–Zn": 3.53, "Ti–Zn": 3.56}, "lowest_mixture_of_other_formulas": [{"formula": "Ti3Ni12Zn", "space_group": "P4/mmm", "share_of_atoms": 0.667, "formation_energy_eV_per_atom": -0.381, "structure_is_from": "Alexandria"}, {"formula": "NiZn", "space_group": "P4/mmm", "share_of_atoms": 0.167, "formation_energy_eV_per_atom": -0.254, "structure_is_from": "the Materials Project"}, {"formula": "Ni", "share_of_atoms": 0.167}], "energy_above_that_mixture_meV_per_atom": 5}, "structure": {"cell": {"a": 5.038, "c": 3.528}, "sites": [["Ti", "1a", 0, 0, 0], ["Ni", "2f", 0, 0.5, 0], ["Ni", "4k", 0.2502, 0.2502, 0.5], ["Zn", "1c", 0.5, 0.5, 0]], "relaxed_in": "r²SCAN", "before_relaxation": {"source": "a calculated one from the Alexandria database", "space_group": "P4/mmm", "cell": {"a": 5.108, "c": 3.554}, "sites": [["Ti", "1a", 0, 0, 0], ["Ni", "2f", 0, 0.5, 0], ["Ni", "4k", 0.2499, 0.2499, 0.5], ["Zn", "1c", 0.5, 0.5, 0]]}}, "notes_on_the_results": {"notes": ["The relaxed crystal is itself among the listed phases, one from Alexandria.", "DFT often gives a metal weak moments that the real one lacks, so this one's may not be real."]}, "run_times": {"relaxation_and_ground_state": ["The learned potential PET-OMat, first guess at the structure, which DFT may not use (8 atoms): 9 s on 4 vCPUs (Intel Xeon).", "r²SCAN single point, 19 runs: from 10 s (8 atoms, 175 k-points, spin-polarised) to 64 s (16 atoms, 192 k-points, spin-polarised, light settings) on 4 vCPUs, summing to 9.6 min.", "r²SCAN single point, 5 runs (16 atoms, 192 k-points, spin-polarised, light settings): 17 to 34 s each on 16 vCPUs (AMD EPYC), summing to 1.8 min.", "r²SCAN relaxation (8 atoms, 432 k-points, spin-polarised, 5 steps): 14 s on 16 vCPUs (AMD EPYC).", "r²SCAN single point, 7 runs (8 atoms, 350 k-points, spin-polarised, light settings): 54 s to 6.8 min each on 4 vCPUs, summing to 15 min.", "r²SCAN single point with band energies (8 atoms, 980 k-points, bands at 228 k-points, spin-polarised): 16 s on 16 vCPUs (AMD EPYC).", "Together these used 2.3 vCPU-hours."]}}